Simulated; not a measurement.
{"formula": "Cs3TlNp2Se6", "space_group": "C2/m", "property": "Bader charges", "method": {"name": "r²SCAN+rVV10, with Bader's analysis of the density", "program": "our DFT code", "known_error": "In our tests on over 100 crystals, our DFT code's and VASP's mean charges of an element differed by 0.01 e in the median, and by about 0.3 e at most, in perchlorates, where our DFT code's match a calculation with all the electrons."}, "notes": ["Sites are numbered by element in the order of the structure's list, and are given only where an element's atoms differ by 0.05 e or more.", "A Bader charge is not an oxidation state: in a salt it's usually smaller, and in an alloy it also counts how the atoms share the space.", "Our own script averages the atoms' charges, and gives any maximum of the density on a bond between two like atoms of a non-metal or metalloid to those atoms.", "The values leave out spin–orbit coupling.", "The remaining notes are on the crystal's structure and ground state.", "A partly filled 5f shell has several states in r²SCAN, and a calculation can end in one that is up to 0.1 eV per atom above the lowest, with another gap and another ranking of the magnetic orders.", "The ground state's moments on neptunium are the spins alone, without the orbital moments that spin–orbit coupling brings. The real moments on neptunium, and their order, may be quite different, or they may vanish.", "r²SCAN puts the filled 5f levels of neptunium too high and the empty ones too low, so the real gap may be much wider than r²SCAN's.", "With spin–orbit coupling a gap in r²SCAN+rVV10 is usually too narrow, so it needn't be nearer the real one than the gap without.", "r²SCAN+rVV10 can choose the wrong magnetic order, or give one to a crystal that really has none."], "values": {"mean_charges_e": {"Cs": 0.78, "Tl": 0.51, "Np": 1.9, "Se": -1.11}, "charges_of_unlike_sites_e": {"Se1": -1.14, "Se2": -1.14, "Se3": -1.04}, "mean_basin_volumes_Å3": {"Cs": 38.6, "Tl": 31.9, "Np": 21.1, "Se": 37.1}}, "structure": {"cell": {"a": 20.53, "b": 4.318, "c": 9.759, "beta": 107.69}, "sites": [["Cs", "2a", 0, 0, 0], ["Cs", "4i", 0.3509, 0, 0.6645], ["Tl", "2c", 0, 0, 0.5], ["Np", "4i", 0.3286, 0, 0.1653], ["Se", "4i", 0.1734, 0, 0.6439], ["Se", "4i", 0.1809, 0, 0.0446], ["Se", "4i", 0.4654, 0, 0.2457]], "relaxed_in": "r²SCAN+rVV10", "starting_structure": "a calculated one from the Alexandria database"}, "ground_state": {"method": "r²SCAN+rVV10", "program": "our DFT code", "energy_above_hull_meV_per_atom": 15, "magnetic_order": "antiferromagnetic"}, "run_times": {"this_property": ["Our DFT code, r²SCAN+rVV10 single point with Bader charges (12 atoms, 120 k-points, spin-polarised): 3.5 min on 16 vCPUs (Intel Xeon)."]}}